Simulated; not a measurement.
{"formula": "Cu2Ga2SeS3", "space_group": "C2", "property": "large polarons", "method": {"name": "r²SCAN, by Fröhlich's model and Feynman's solution of it, from the band masses, the Born charges and the vibrations at Γ", "program": "dft", "known_error": "In our tests on six simple semiconductors and halides, the electrons' coupling lay within 20% of the value that follows from measurements in five (listed by Devreese, arXiv:cond-mat/0004497) and was half of it in CuCl (whose measured phonon we took from memory), and holes, edges of d or f bands and compounds of Pb, Bi or Po weren't tested."}, "notes": ["Spin–orbit coupling is left out. Where an edge is made of the levels of Se, other than s levels, it can change that carrier's mass severalfold, and the other values change with the mass.", "Masses are in electron masses, at the polar phonons' energy from each band edge, and α is the Fröhlich coupling. The model leaves out short-range forces, which can trap a carrier whatever its α.", "The remaining notes are on the crystal's structure and ground state.", "r²SCAN puts Cu's and Ag's filled d levels too high, so such a compound's gap is typically 0.6 to 1.1 eV too narrow, and can close."], "caution": "Some of these results are doubtful; see the notes after them.", "values": {"electron_frohlich_coupling": 0.22, "electron_polaron_binding_meV": 8.5, "electron_polaron_mass_m_e": 0.16, "hole_frohlich_coupling": 0.442, "hole_polaron_binding_meV": 17, "hole_polaron_mass_m_e": 0.69, "mean_longitudinal_polar_phonon_meV": 38}, "structure": {"cell": {"a": 11.927, "b": 5.38, "c": 5.398, "beta": 116.68}, "sites": [["Cu", "4c", 0.1324, 0, 0.868], ["Ga", "4c", 0.1267, 0.4803, 0.3825], ["Se", "2a", 0, 0.7442, 0], ["S", "2b", 0, 0.2351, 0.5], ["S", "4c", 0.2498, 0.2353, 0.2522]], "relaxed_in": "r²SCAN", "starting_structure": "a calculated one from the Open Quantum Materials Database"}, "ground_state": {"method": "r²SCAN", "program": "dft", "energy_above_hull_meV_per_atom": 5, "magnetic_order": "none"}, "notes_on_the_results": {"notes": ["ε∞ is 7.87 and ε₀ is 10.3, and 1/ε∞ − 1/ε₀, as a mean over directions, is 0.0295. The longitudinal polar modes that screen most lie between 30 and 46 meV.", "Electrons, at Γ: the conductivity mass is 0.16, and α uses ⟨√m⟩² = 0.15. Summed over the polar modes, α is 0.22, and with a mean phonon of 38 meV the length √(ħ/2mω) is 25.4 Å. The polaron is bound by 8.5 meV, and its mass is 0.16.", "Holes, at Γ: the conductivity mass is 0.63, and α uses ⟨√m⟩² = 0.63. Summed over the polar modes, α is 0.44, and with a mean phonon of 39 meV the length √(ħ/2mω) is 12.5 Å. The polaron is bound by 17.2 meV, and its mass is 0.69. With the band's anisotropy, the coupling adds to the polaron's mass, to first order, as α = 0.56 would in a round band. By direction and band, the masses run from about 0.19 to 1.7 or more, so one mass stands for them only roughly.", "Each band within 0.12 eV of an edge is calculated out to 0.4 Å⁻¹ from it, and interpolated smoothly between the calculated directions. The conductivity mass is from the carriers' mean squared speed in those bands, by Boltzmann's weights. Their kT is set to two fifths of the phonons' energy, so that a parabolic band's current would be carried at that energy.", "For the coupling and the range of masses, a band is taken as a parabola in each direction, which understates α and the polaron's mass where it flattens further out. Where it doesn't reach the phonons' energy, the parabola is fitted where it comes nearest to that, and is rough. In the coupling, a split-off band counts by its Boltzmann factor at 300 K, or is left out if it's over 0.04 eV away and flat in some direction. A polaron's mass is the conductivity mass times the factor that Feynman's whole solution gives for the ellipsoid that best fits its band.", "With so narrow a calculated gap, ε∞ and a light band's mass can be far off, and the polarons' values with them."]}, "run_times": {"this_property": ["r²SCAN DFPT Γ-point phonons, permittivity and Born charges with their ground state (8 atoms, 128 k-points, 640-point k-mesh for the field's response in a reduced basis): 7.9 min on 16 vCPUs (AMD EPYC).", "r²SCAN single point with band energies (8 atoms, 60 k-points, bands at 105 k-points): 24 s on 4 vCPUs (AMD EPYC).", "Together these used 2.1 vCPU-hours."]}}